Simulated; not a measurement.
{"formula": "CaCuNiF6", "space_group": "P4_2nm", "property": "magnetic ordering temperature, exchange couplings and magnons", "method": {"name": "r²SCAN+U (U = 3 eV on Cu and 2.4 eV on Ni) fit to collinear orders' energies, with a classical Monte Carlo", "program": "The DFT code and UppASD 6.0.2", "known_error": "On oxides and fluorides with a U it was mostly too low, and came within a quarter of the measured ordering temperature for 7 of 9 in our first test but only 1 of 11 in a second, where it gave 0.1 to 2 times the measured one, and it was far too high for a ferromagnetic iodide."}, "notes": ["These values belong to the calculated collinear order, which may well not be the real one, and another order would have others.", "The couplings are from the energies of collinear orders, with the relaxed crystal held. 12 runs were made, in cells of up to 36 atoms. The k-meshes have 32 to 75 points.", "The Curie–Weiss temperature is much rougher than an ordering temperature, and can have the wrong sign where couplings compete.", "With a U the couplings and magnons may still be too strong. Classical spins order too low, which can hide that in the temperature.", "The remaining notes are on the crystal's structure and ground state.", "In our tests on five chlorides and bromides, the gap in r²SCAN with a U was up to 1.5 eV too narrow. We have tested no fluoride, whose gap may be several eV too narrow.", "r²SCAN+U can choose the wrong magnetic order, or give one to a crystal that really has none.", "Where Cu is beyond divalent, the gap and the moments can be false: r²SCAN with a U gave both to LaCuO₃, whose films are paramagnetic metals (Wang et al., arXiv:2504.07369, 2025)."], "values": {"neel_temperature_K": null}, "structure": {"cell": {"a": 4.807, "c": 9.785}, "sites": [["Ca", "2a", 0, 0, 0], ["Cu", "2a", 0, 0, 0.3307], ["Ni", "2a", 0, 0, 0.6674], ["F", "4c", 0.1801, 0.1801, 0.5053], ["F", "4c", 0.2153, 0.2153, 0.8207], ["F", "4c", 0.2099, 0.2099, 0.1772]], "relaxed_in": "r²SCAN+U (U = 3 eV on Cu and 2.4 eV on Ni)", "starting_structure": "a calculated one from the Alexandria database"}, "ground_state": {"method": "r²SCAN+U", "program": "dft", "energy_above_hull_meV_per_atom": 71, "magnetic_order": "antiferromagnetic"}, "notes_on_the_results": {"notes": ["Without a U, this fit gave KCuF₃ five times its measured temperature, so with spins on Cu none of the figures below is given as a value.", "They are fitted to E = −Σ J e·e over pairs of unit vectors, so a positive J favours parallel spins. There are 7 couplings, out to 6.0 Å, which take in those of longer bonds. Of the couplings, 1 is too small to tell from none, and taken as none. The fit has no separate term for 3 bonds within that reach, the shortest at 5.96 Å, so their couplings are either missing or taken in by others. The fit misses the energies by 0.01 meV per spin, where those energies span 18 meV per spin. The spins are Cu 1.0 and Ni 2.0 μB, by the orders' net moments.", "The chief couplings in meV, each with the first atom's number of such neighbours and how their spins lie: Cu–Ni +0.62 (1 at 3.29 Å, parallel), −6.50 (2 at 3.76 Å, opposed), −2.43 (2 at 3.76 Å, opposed), −0.01 (4 at 5.83 Å, parallel); Cu–Cu −0.02 (4 at 4.81 Å, parallel), +0.01 (4 at 5.96 Å, opposed).", "All of one atom's couplings add up to: Cu +18.3, Ni +18.4 meV. In such a sum each counts as positive where it favours this order. In the model, parallel spins lie 18 meV per spin above this order, with the structure held.", "In the model this order is stable against every small turn, so no spiral, canting or other order lies lower.", "In a classical Monte Carlo (UppASD) it orders at 38 K, against 71 K in mean field. The Curie–Weiss temperature is −53 K for these classical spins.", "Magnons, by UppASD's linear spin-wave theory without anisotropy: their band is 37 meV wide, and long waves travel at 4.1 km/s in the fastest direction and 1.5 in the slowest.", "With the same couplings, quantum spins that all had one S would have mean-field and Curie–Weiss temperatures (S + 1)/S times as large as these classical ones. But the model's moments differ in size, and if the real spins do too, no such factor holds."]}, "run_times": {"this_property": ["r²SCAN+U single point, 11 runs (spin-polarised): from 27 s (18 atoms, 75 k-points) to 65 s (36 atoms, 32 k-points) on 4 vCPUs (AMD EPYC), summing to 8.9 min.", "r²SCAN+U single point (36 atoms, 32 k-points, spin-polarised): 36 s on 16 vCPUs (AMD EPYC).", "UppASD, classical Heisenberg Monte Carlo temperature scan with the model's ground state and spin waves (4 spins and 26 couplings per cell, supercells of some thousands of spins): 33 s on 16 vCPUs (Intel Xeon).", "Together these used 54 vCPU-minutes."]}}